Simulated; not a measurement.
{"formula": "CaSnO3", "space_group": "Pnma", "property": "the elastic constants, and the bulk, shear and Young's moduli", "method": {"name": "small strains, starting from the crystal as relaxed in vdW-DF2", "program": "VASP 6.6.1", "run_in": "vdW-DF2", "as_run": ["VASP strained the relaxed crystal, in vdW-DF2."], "in_general": "The cell is strained slightly along each independent direction, its atoms are relaxed, and the elastic constants are read from the stresses, in the ground state's own method and magnetic order. The moduli are Hill's means for a dense polycrystal at 0 K. They say how a perfect crystal gives at first, and nothing of when it yields or breaks. Our DFT code, VASP or ABINIT gives the forces and stresses, and our own scripts fit the constants to them. Outside our DFT code they also relax the atoms, and they correct VASP's stress for its cutoff."}, "notes": ["VASP strained the relaxed crystal, in vdW-DF2."], "values": {"bulk_modulus_in_GPa": 130, "shear_modulus_in_GPa": 72, "Young's_modulus_in_GPa": 183}, "structure": {"cell": {"a": 5.834, "b": 8.112, "c": 5.648}, "sites": [["Ca", "4c", 0.0542, 0.25, 0.4864], ["Sn", "4a", 0, 0, 0], ["O", "4c", 0.4538, 0.25, 0.6112], ["O", "8d", 0.1987, 0.558, 0.6942]], "relaxed_in": "vdW-DF2", "starting_structure": "a measured one from the Crystallography Open Database"}, "notes_on_the_results": {"notes": ["Elastic constants in GPa (atoms relaxed under strains of about 1%, x along a and y in the plane of a and b): C₁₁ = 247, C₁₂ = 79.1, C₁₃ = 88.9, C₂₂ = 218, C₂₃ = 77.5, C₃₃ = 219, C₄₄ = 64.1, C₅₅ = 70.7, C₆₆ = 81.3.", "A polycrystal, by Hill's mean: bulk modulus 130 GPa, shear modulus 72.1 GPa, Young's modulus 183 GPa, Poisson's ratio 0.27."]}, "run_times": {"this_calculation": ["The learned potential PET-OMat, finite-difference Hessian to precondition DFT's relaxation, 7 runs (20 atoms): 8 to 12 s each on 4 vCPUs, summing to 67 s.", "VASP, vdW-DF2 relaxation in a fixed cell for the elastic constants, 7 runs (20 atoms, 72 k-points, 3 steps): 2.9 to 6.6 min each on 32 vCPUs (AMD EPYC), summing to 36 min.", "Together these used 19 vCPU-hours."]}}